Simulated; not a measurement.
{"formula": "Cs3Rb2NpS6", "space_group": "C2/m", "property": "relaxed structure and formation energy", "method": {"name": "r²SCAN+rVV10", "program": "dft", "known_error": "On compounds of Pa to Cm in our tests, with or without rVV10, it missed over 50 measured formation enthalpies by 0.07 to 0.08 eV per atom and 147 volumes by 2.2% on average."}, "notes": ["A learned potential took the relaxation's first steps, and DFT finished it. No distortion of lower symmetry was looked for, except any that an order of spins or orbitals brings, so the crystal may be unstable against one.", "The values with spin–orbit coupling rest on a further run, with no atom moved. All the others leave it out. With Pa to Cm we haven't tested the coupling's effect on the formation energy against measurement, and it can differ much between functionals and between programs.", "The hull is built from a list of measured and predicted phases of these elements, in the same method. Most of those were relaxed by a learned potential and then loosely by DFT, which in a few left the potential's cell as it was.", "In our tests the cohesive energies of Th to Cm missed by up to 1 eV per atom.", "A label such as Cs1 counts that element's sites, in the structure's order.", "The formation energy is relative to bcc Cs, bcc Rb, α-Np and orthorhombic S₈.", "Our list of phases has no other structure of this formula, so none was compared.", "Neptunium has no stable isotope, so this crystal is radioactive.", "With spin–orbit coupling a gap in r²SCAN+rVV10 is usually too narrow, so it needn't be nearer the real one than the gap without."], "caution": "Some of these results are doubtful; see the notes after them.", "structure": {"cell": {"a": 7.962, "b": 13.475, "c": 7.959, "beta": 108.64}, "sites": [["Cs", "2a", 0, 0, 0], ["Cs", "4g", 0, 0.3161, 0], ["Rb", "4h", 0, 0.1629, 0.5], ["Np", "2d", 0, 0.5, 0.5], ["S", "4i", 0.3121, 0, 0.7009], ["S", "8j", 0.1937, 0.3684, 0.6893]], "relaxed_in": "r²SCAN+rVV10", "before_relaxation": {"source": "a calculated one from the Alexandria database", "space_group": "C2/m", "cell": {"a": 8.091, "b": 13.848, "c": 8.139, "beta": 109.34}, "sites": [["Cs", "2a", 0, 0, 0], ["Cs", "4g", 0, 0.3267, 0], ["Rb", "4h", 0, 0.1652, 0.5], ["Np", "2d", 0, 0.5, 0.5], ["S", "4i", 0.3109, 0, 0.6924], ["S", "8j", 0.192, 0.3709, 0.6901]]}}, "values": {"formation_energy_eV_per_atom": -1.322, "energy_above_hull_meV_per_atom": 123, "cohesive_energy_eV_per_atom": 3.6, "band_gap_eV": 0.63, "gap_is_direct": true, "least_direct_gap_eV": 0.63, "density_g_per_cm3": 4.1, "volume_Å3_per_atom": 33.71, "magnetic_order": "none", "formation_energy_with_spin_orbit_eV_per_atom": -1.345, "band_gap_with_spin_orbit_eV": 0.47, "least_direct_gap_with_spin_orbit_eV": 0.47, "dimensions_of_bonding": 3, "is_polar": false, "nearest_neighbours_Å": {"Np–S": 2.51, "Rb–S": 3.28, "Cs–S": 3.37}, "neighbours": {"Cs1": "6 S (4 at 3.37 and 2 at 3.95 Å)", "Cs2": "6 S (2 at 3.38, 2 at 3.43 and 2 at 3.79 Å)", "Rb": "6 S (2 at 3.28, 2 at 3.29 and 2 at 3.32 Å)", "Np": "6 S at 2.51 Å [NpS₆ octahedron]", "S1": "1 Np at 2.51 Å, 2 Rb at 3.32 Å and 3 Cs (2 at 3.43 and 1 at 3.95 Å)", "S2": "1 Np at 2.51 Å, 2 Rb at 3.28 and 3.29 Å and 3 Cs (1 at 3.37, 1 at 3.38 and 1 at 3.79 Å)"}, "lowest_mixture_of_other_formulas": [{"formula": "Cs2S2", "space_group": "Pbam", "share_of_atoms": 0.5, "formation_energy_eV_per_atom": -1.16, "structure_is_by_analogy": true}, {"formula": "Rb2NpS3", "space_group": "C2/m", "share_of_atoms": 0.5, "formation_energy_eV_per_atom": -1.73, "structure_is_from": "Alexandria"}], "energy_above_that_mixture_meV_per_atom": 123}, "notes_on_the_results": {"notes": ["With a gap as narrow as this crystal's, r²SCAN+rVV10 can put the wrong valley lowest, as it does in Ge.", "The Cs₂S₂ in the mixture lies 13 meV per atom below a measured form, which is in space group Immm (COD 1529661).", "No moments survive from a start with parallel spins.", "The band gap is direct, at the zone-boundary point k = (0, 1, 0.5). Here k is in the reciprocal axes of the conventional cell.", "Spin–orbit coupling changes the gap by at most a third, and on average narrows the direct gaps by under a third of the least one, so the bands are taken not to be inverted by it.", "At its size, the gap in r²SCAN+rVV10 is typically 20 to 40% too narrow, by our tests, and can be under half the real one."]}, "run_times": {"relaxation_and_ground_state": ["The learned potential PET-OMat, first guess at the structure, which DFT may not use (12 atoms): 9 s on 4 vCPUs (Intel Xeon).", "r²SCAN+rVV10 single point, 2 runs (12 atoms): 32 s (30 k-points) and 1.9 min (3×3×3 k-mesh, spin-polarised) on 4 vCPUs (Intel Xeon).", "r²SCAN+rVV10 single point, 3 runs (12 atoms): from 22 s (128 k-points) to 69 s (3×3×3 k-mesh, spin-polarised) on 16 vCPUs (Intel Xeon), summing to 2.0 min.", "r²SCAN+rVV10 relaxation (12 atoms, 60 k-points, 6 steps): 65 s on 16 vCPUs (Intel Xeon).", "r²SCAN+rVV10 single point with band energies, 2 runs (12 atoms, 63 k-points): 23 s (bands at 40 k-points) and 27 s (bands at 115 k-points) on 16 vCPUs (Intel Xeon).", "r²SCAN+rVV10+SOC single point with band energies, 2 runs (12 atoms, 30 k-points): 51 s (bands at 9 k-points) and 5.7 min (with a search for the band edges over many further k-points) on 16 vCPUs (Intel Xeon).", "Together these used 2.9 vCPU-hours."]}}